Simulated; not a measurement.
{"formula": "AuRuTe4", "space_group": "P2/m", "property": "surface energy and work function", "of": {"face": "(1 0 -1)", "terminations": ["Te, with Au at 0.21 Å beneath it as cut", "Te, with Ru at 0.74 Å beneath it as cut"]}, "method": {"name": "r²SCAN+rVV10 on a slab", "program": "dft", "known_error": "In our r²SCAN tests, work functions were 0.2 eV too low on average and up to 0.7 (37 faces of 16 crystals), and five elements' mean surface energies within 21% of measurement; compounds' are untested."}, "notes": ["The surface stress is rough: in our test on one face of a metal, it went from 0.8 to 1.9 N/m with the mesh and the thickness.", "The cut breaks 2.8 Au–Te (3.23 Å), 2.8 Ru–Te (2.65 Å) and 2.8 Te–Te (2.85 Å) bonds per nm², for the two new faces together.", "The slab's two sides differ, so its energy and stress are their means, and any pair of numbers is in the order of the terminations.", "The slab is bare and stoichiometric. A learned potential (PET-OMat) chose its cut and starting positions, from which r²SCAN+rVV10 relaxed it, with its middle held. A reconstruction may have been missed, and no other thickness was tried.", "The values leave out spin–orbit coupling."], "values": {"mean_surface_energy_J_per_m2": 0.7, "work_function_eV": [5.31, 4.98], "mean_tensile_surface_stress_averaged_over_directions_N_per_m": 0.7, "outer_atoms_move_out_from_slab_middle_A": [{"Te": -0.04}, {"Te": 0.14}]}, "structure": {"cell": {"a": 5.333, "b": 4.032, "c": 7.322, "beta": 90.88}, "sites": [["Au", "1a", 0, 0, 0], ["Ru", "1f", 0, 0.5, 0.5], ["Te", "2m", 0.2866, 0, 0.6151], ["Te", "2n", 0.2295, 0.5, 0.181]], "relaxed_in": "r²SCAN+rVV10", "starting_structure": "a calculated one, made by putting other elements into a structure from the Materials Project or the Crystallography Open Database and relaxing it with the learned potential PET-OMat", "slab": {"atoms": 24, "thickness_A": 17.4, "surface_cell": {"a": 4.03, "b": 8.99, "gamma": 90.0}}}, "ground_state": {"method": "r²SCAN+rVV10", "program": "dft", "energy_above_hull_meV_per_atom": 67, "magnetic_order": "none"}, "run_times": {"this_property": ["The learned potential PET-OMat, first guess at the structure, which DFT may not use (6 atoms): 9 s on 4 vCPUs (AMD EPYC).", "The learned potential PET-OMat, screening and relaxations of candidate slabs, 3 runs (at most 112 atoms): from 38 s (1 face) to 4.1 min (13 faces) on 16 vCPUs (AMD EPYC), summing to 5.9 min.", "r²SCAN+rVV10 relaxation in a fixed cell, 4 runs (cell with vacuum): from 16 s (12 atoms, 63 k-points, 6 steps) to 2.1 min (24 atoms, 36 k-points, 9 steps) on 16 vCPUs, summing to 5.2 min.", "r²SCAN+rVV10 single point, 8 runs: from 12 s (12 atoms, 154 k-points, cell with vacuum) to 61 s (24 atoms, 81 k-points, cell with vacuum) on 16 vCPUs, summing to 4.6 min.", "Together these used 4.2 vCPU-hours.", "These runs were for 4 cuts of its faces together."]}}